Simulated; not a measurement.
{"formula": "Zr5Ti2In5", "space_group": "C2/m", "property": "altermagnetism and spin splitting", "method": {"name": "r²SCAN", "program": "dft", "known_error": "Its classing of a given order agreed with a second analysis for all 137 antiferromagnets in our tests, so it is as sure as the calculated order and structure."}, "notes": ["In the calculated order, spins are opposed in half of the Ti–Ti pairs at 2.98 Å and in all at 3.37 Å. The real crystal's pattern can be another.", "The remaining notes are on the crystal's structure and ground state.", "r²SCAN can give a metal moments that are too large, or that the real one lacks, and can choose the wrong order."], "caution": "The crystal's structure or ground state is in some doubt; see the notes after the results.", "values": {"is_altermagnet": false, "largest_spin_moment_within_a_sphere_μB": 0.94}, "structure": {"cell": {"a": 15.265, "b": 3.372, "c": 11.413, "beta": 118.37}, "sites": [["Zr", "2a", 0, 0, 0], ["Zr", "4i", 0.0708, 0, 0.754], ["Zr", "4i", 0.2638, 0, 0.255], ["Ti", "4i", 0.1718, 0, 0.5065], ["In", "2d", 0, 0.5, 0.5], ["In", "4i", 0.3288, 0, -0.0035], ["In", "4i", 0.3949, 0, 0.7323]], "relaxed_in": "r²SCAN", "starting_structure": "a calculated one from the Alexandria database"}, "ground_state": {"method": "r²SCAN", "program": "dft", "energy_above_hull_meV_per_atom": 74, "magnetic_order": "antiferromagnetic"}, "notes_on_the_results": {"notes": ["It isn't an altermagnet, since a translation takes one spin's atoms to the other's, which makes the two spins' bands the same at every k-point. None of the orders that were searched is one.", "The remaining notes are on the crystal's structure and ground state.", "In its magnetic order, a distortion strains the crystal by up to 0.2% and shifts atoms by up to 0.03 Å, which is averaged out in the structure that is given."]}}